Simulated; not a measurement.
{"formula": "CdTl2SnPo4", "space_group": "I-42m", "property": "spin–orbit splittings at the band edges", "method": {"name": "r²SCAN with spin–orbit coupling", "program": "dft", "known_error": "In our tests on 11 semiconductors with no atom heavier than tellurium, r²SCAN's split-off energies were typically 5% under the measured ones (in Carrier and Wei, arXiv:cond-mat/0403409), while its gaps are usually too narrow, and its spin splittings have had only one test against measurement (Sakano et al., arXiv:1205.3005)."}, "notes": ["The bands, and so the gap, were made self-consistent with spin–orbit coupling, with no atom moved.", "The remaining notes are on the crystal's structure and ground state.", "Nearly all the compounds of Po from which the hull is built are copies of like elements' compounds, so a missing competing phase is likelier than usual.", "Without spin–orbit coupling, the gap in r²SCAN+rVV10 of a compound of Pb, Bi or Po can be far wider than the real one, as it is in PbTe and Bi₂Te₃.", "With spin–orbit coupling a gap in r²SCAN+rVV10 is usually too narrow, so it needn't be nearer the real one than the gap without."], "values": {"r²SCAN_gap_without_the_coupling_eV": 0.17, "r²SCAN_gap_with_the_coupling_eV": 0.0}, "structure": {"cell": {"a": 8.662, "c": 7.314}, "sites": [["Cd", "2a", 0, 0, 0], ["Tl", "4c", 0, 0.5, 0], ["Sn", "2b", 0, 0, 0.5], ["Po", "8i", 0.186, 0.186, 0.2573]], "relaxed_in": "r²SCAN+rVV10", "starting_structure": "a guess, made by putting other elements into another crystal's structure, with its cell estimated from like compounds, by learned potentials and a fit to DFT's volumes"}, "ground_state": {"method": "r²SCAN+rVV10", "program": "dft", "energy_above_hull_meV_per_atom": 0, "magnetic_order": "none"}, "notes_on_the_results": {"notes": ["With the coupling any gap is under 0.05 eV in this functional, so there are no band edges to tell of.", "HSE06 with the coupling keeps a gap, of 0.12 eV."]}, "run_times": {"this_property": ["r²SCAN single point, 2 runs (8 atoms): 12 s (32 k-points) and 26 s (144 k-points) on 4 vCPUs (Intel Xeon).", "r²SCAN single point with band energies, 5 runs (8 atoms, 5×5×5 k-mesh): from 24 s (bands at 20 k-points) to 57 s (bands at 59 k-points) on 4 vCPUs (Intel Xeon), summing to 2.9 min.", "r²SCAN+SOC single point with band energies (8 atoms, 4×4×4 k-mesh, with a search for the band edges over many further k-points): 7.8 min on 16 vCPUs (Intel Xeon).", "Together these used 2.3 vCPU-hours."]}}